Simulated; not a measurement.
{"title": "Selective deposition: binding and first reactions of PCl₃ [phosphorus trichloride] on Si₀.₅Ge₀.₅(100)-(2×1), with one H on each dimer atom", "notation": "A star marks what is bound to the surface.", "series": [{"series": "Selective deposition: PCl₃ [phosphorus trichloride] on each surface", "what_changes": "the surface"}, {"series": "Selective deposition: each precursor on Si₀.₅Ge₀.₅(100)-(2×1), with one H on each dimer atom", "what_changes": "the precursor"}], "method": {"slab": "The slab was cut from the bulk crystal, with 7 atomic layers and an H-capped back. The lowest 2 layers and their H are held. For this record DFT relaxed all but the 32 held atoms of the slab's 80 (Ge₂₈Si₂₈H₂₄), in a periodic cell of 11.07 by 11.07 Å at 90° (1.22 nm²) that is 27.5 Å high.", "dft": "Plane-wave PAW DFT in our DFT code, with a cutoff of 510 eV (around which the plane waves fade out), a 2×2 mesh of k-points shifted from Γ by 0.5 and 0.5 of a step, Gaussian smearing of 0.01 eV and a dipole correction. Each gas is one molecule in a box, at the same cutoff. Structures were converged on r²SCAN+rVV10's own forces, to 0.03 eV/Å unless a doubt says otherwise, by our optimiser, in which a learned potential only chooses the next point. Each energy is then a single point with a search for lower electronic states, magnetic ones included. The values in HSE06-D3(BJ), optB88-vdW, rev-vdW-DF2 and ωB97M-V are such single points on r²SCAN+rVV10's structures, and not those methods' own minima or saddles. VASP 6.6.1 repeated r²SCAN+rVV10's single points, with its own PAW datasets and a cutoff of 600 eV. ωB97M-V was run only where r²SCAN+rVV10 gives the slab a gap of over 1.2 eV in all the states concerned.", "search_for_poses": "Poses of the whole molecule were proposed by the learned potential PET-MAD-S 1.6.0 and another learned potential, from 208 starts and by brief heating. DFT relaxed 6 of the lowest. The bound state is the lowest that stayed whole, of those and of the reactions' own starts, and a lower one may exist.", "search_for_reactions": "The sorts of reaction were chosen by rule, from the molecule's groups and the face's sites. Each was searched with the potential PET-MAD (PET-MAD-S 1.6, learned from r²SCAN without spin), with D3(BJ) added, from many docked starts at a few sites of each kind and from the lowest poses, by climbing from half-made bonds and by driving them. A second search with a learned potential proposed further paths. DFT followed the likeliest paths of the likeliest sorts, going by their tops and by how firmly their products are held. A product is its own path's, and a lower one may lie at another site. A saddle has a negative curvature in DFT, and was followed down on both sides. No barrier was searched for between the gas, the bound state and a path's own start. A lower path, or another reaction altogether, may exist.", "warnings": "The optimiser's points go through the program's interface for dynamics, which can warn of a trajectory's energy whenever the search jumps to an unrelated structure. A real change of electronic state at a given structure shows against its single point, and is then listed as a doubt.", "states": "All of these are r²SCAN+rVV10's, unless a key names another method. An atom's number is its place in the cell, and a bonded neighbour is any atom within about 1.3 times the sum of the covalent radii, which at a saddle can be a mere contact. Energies count from the surface before the step, with any arriving gas far away. An imaginary wavenumber is from DFT's curvature along a direction that the optimiser's model gave, so its size is a lower limit. Bader's charges are left out where their basins were doubtful, and on a slab with covalent bonds between like atoms, where their signs can mislead. Löwdin's are on another scale, and are too positive by the electrons that their orbitals miss, as their mean shows. A slab's gap and edges are those of the whole thin slab at its k-points, surface states and underside included, so they aren't the material's own. Those points omit Γ, so they can overstate even the slab's gap, and serve only to compare states. Where a molecule has no bound empty level, its LUMO is a state of its box. The dipole is the whole cell's, and is positive where its positive end is on top. Lists of vibrations hold the other atoms still, and so can give a smaller imaginary one. Positions are those of the molecule and the atoms that hold it, with the vacuum along +z."}, "known_errors": ["This method's transition states missed our check against measurements: r²SCAN+rVV10 put 18 of 19, mostly of small molecules on silicon and metals, lower against the gas than experiments do, and was off by 0.38 eV on average (76% of their mean size, or 3.7 decades in a rate at 250 °C), and rev-vdW-DF2 by 0.30 eV (59%). A second check judged r²SCAN+rVV10's mean errors by pass marks that we fixed beforehand. Its measurements are mostly of small molecules, and its desorptions mostly of weakly bound ones, near 200 K. The 55 free-energy barriers to desorption from metals were 22% off, mostly too high, which passes, but is no better than guessing one value for all (rev-vdW-DF2 was 30% off, mostly too low, and misses). Without Au and Ag r²SCAN+rVV10's error is 32%, which would miss. The 31 on bare oxides and graphite were 18% off, which passes (rev-vdW-DF2 was 29% off, and misses). The 20 prefactors of desorption were 1.5 decades off, mostly too high, which only just passes, but is no better than guessing one value for all. The 16 free-energy barriers to a first reaction on metals were 26% off, mostly too low, which misses (rev-vdW-DF2 was 26% off, mostly too low, and misses). The 14 free-energy barriers to a layer's decomposition on metals were 51% off, mostly too high, which misses, and is no better than guessing one value for all (rev-vdW-DF2 was 50% off, and misses). The worst was four times too high, in a perfect layer that left its fragments no free site, and 3 more layers gave no value. The 10 chances that a precursor reacts at a collision were 4.2 decades off, too high in 8, which misses, and is no better than guessing one value for all (rev-vdW-DF2 was 4.0 decades off, too high in 8, and misses). About half of those references are our estimates from the dose that saturates a face, whereas the calculation is for its best site. The 12 chances that H₂ or CH₄ reacts at a collision with a metal were 1.6 decades off, too high in 12, which passes (rev-vdW-DF2 was 1.0 decades off, too high in 10, and passes). The 43 full layers' densities were 27% off, which misses. On metals the outcome was right for 42 of 43 molecules that react on heating, and 18 of 27 that leave whole, which misses. Another 5 of its slowest cases hadn't ended. No rate was checked for a precursor of Mo, Ru or Hf, on a native oxide, or for any precursor on a layer.", "In r²SCAN+rVV10, 39 bound states moved by 0.02 eV on average (1% of the binding), and by 0.2 eV at most. The tops of 34 fastest reactions moved by 0.11 eV (11% of the barrier): four were lower by 0.1 to 0.5 eV, and three were higher, the worst by 0.8 and 1.2 eV. Once a slower reaction's top fell by 0.5 eV, which made it the fastest. Both searches share their potentials and their rules for sites, so they can miss the same path.", "Outside the rates, energies are electronic ones, extrapolated to no smearing, with no zero-point, thermal or entropy terms and no spin–orbit coupling. They hold for this slab and coverage, and the slab's size wasn't varied for this case.", "The face is one ideal slab, without steps, defects or impurities other than any that its description names, and it carries one such molecule in each cell.", "These are calculated steps on ideal slabs, and no forecast of whether or where a film grows, even where the methods agree. A rule that we built on such steps called 22 of 50 published cases of selective deposition rightly (44%), where always saying “no selectivity” gets 25.", "Our H-terminated SiGe(100) is taken to keep all its H, but a dimer's loss of H₂ costs only 1.7 eV on average in r²SCAN+rVV10. So a hot face has some bare dimers, whose reactions are left out, and can outweigh those that are given."], "doubts": ["The alloy is one random arrangement, with each layer half Ge and every dimer Si–Ge, whereas Ge gathers at a real face."], "binding": {"value": {"quantity": "adsorption energy, which is negative where it binds. With its sign turned it's the barrier to desorption, if none lies in the way of adsorption", "eV": {"r²SCAN+rVV10": -0.33, "HSE06-D3(BJ)": -0.49, "optB88-vdW": -0.44, "rev-vdW-DF2": -0.32, "ωB97M-V": -0.41, "r²SCAN+rVV10 in VASP": -0.35}, "agreement": "The slab's 5 methods with dispersion agree on the sign, and span 0.17 eV, or 52% of r²SCAN+rVV10's value."}, "relaxed_poses_above_the_lowest_in_r²SCAN+rVV10_eV": "0.00 (it reacted), 0.00 (it reacted), 0.38, 0.38, 0.38, 0.38. These are the relaxations' own energies, before any search for a lower magnetic state.", "held_by": "no bond or hydrogen bond, going by distances", "shortest_distances_Å": {"its P to the face's H": 2.79}, "states": {"the surface alone": {"bonded_neighbours_Å": {"H73": "Si49 1.49", "H78": "Ge54 1.54"}, "loewdin_charges_e": {"H73": -0.04, "H78": -0.01, "mean of all atoms": 0.03}, "gap_eV": {"r²SCAN+rVV10": 1.68, "HSE06-D3(BJ)": 2.07}, "band_edges_from_the_vacuum_eV": {"r²SCAN+rVV10": {"highest_filled": -5.06, "lowest_empty": -3.38}, "HSE06-D3(BJ)": {"highest_filled": -5.27, "lowest_empty": -3.2}}, "dipole_e_Å": 0.01}, "the free molecule": {"bonded_neighbours_Å": {"P81": "Cl83 2.06, Cl84 2.06, Cl82 2.06", "Cl82": "P81 2.06"}, "loewdin_charges_e": {"P81": 0.76, "Cl82": -0.16, "mean of all atoms": 0.07}, "homo_lumo_gap_eV": {"r²SCAN+rVV10": 5.21, "HSE06-D3(BJ)": 6.04}}, "the bound molecule": {"bonded_neighbours_Å": {"H73": "Si49 1.49", "H78": "Ge54 1.54", "P81": "Cl84 2.06, Cl83 2.06, Cl82 2.06", "Cl82": "P81 2.06"}, "loewdin_charges_e": {"H73": -0.07, "H78": -0.03, "P81": 0.74, "Cl82": -0.16, "mean of all atoms": 0.03}, "gap_eV": {"r²SCAN+rVV10": 1.67, "HSE06-D3(BJ)": 2.07}, "dipole_e_Å": -0.09}}, "vibrations": {"method": "r²SCAN+rVV10, harmonic, with imaginary wavenumbers written as negative", "moving_atoms": "Cl3P", "zero_point_energy_less_the_reactants_eV": 0.01, "wavenumbers_per_cm": [494, 476, 474, 254, 186, 185, 54, 46, 42, 35, 23, 22]}, "positions_Å": "Si49 6.08 5.07 15.10; Ge54 2.25 8.89 15.11; H73 5.79 5.47 16.50; H78 2.65 8.60 16.57; P81 3.37 6.15 17.72; Cl82 4.74 7.52 18.42; Cl83 3.96 4.48 18.77; Cl84 1.71 6.69 18.82"}, "reactions": [{"sort": "a swap of its Cl for the hydrogen of the face's Ge–H", "equation": "Ge–H* + PCl₃ → Ge–Cl* + PHCl₂", "reacting_bonds": {"where_the_path's_search_began": "at a GeH bonded to one Ge and two Si", "bonds_to_form": ["Ge56–Cl82", "P81–H80"], "bonds_to_break": ["Ge56–H80"], "bonds_free_to_break_or_stay": ["P81–Cl82"]}, "outcome": "Two saddles were found on the path.", "doubts": ["Some of these results are doubtful; see the notes after them."], "values": [{"quantity": "barrier, from the bound molecule to the highest saddle", "eV": {"r²SCAN+rVV10": 1.2, "HSE06-D3(BJ)": 1.3, "optB88-vdW": 1.07, "rev-vdW-DF2": 1.08, "r²SCAN+rVV10 in VASP": 1.21}, "agreement": "The slab's 4 methods with dispersion span 0.23 eV, or 19% of r²SCAN+rVV10's value."}, {"quantity": "energy of the highest saddle, from the reactants apart", "eV": {"r²SCAN+rVV10": 0.87, "HSE06-D3(BJ)": 0.81, "optB88-vdW": 0.64, "rev-vdW-DF2": 0.76, "r²SCAN+rVV10 in VASP": 0.86}, "agreement": "The slab's 4 methods with dispersion agree on the sign, and span 0.23 eV, or 26% of r²SCAN+rVV10's value."}, {"quantity": "reaction energy with all the products on the surface, from the reactants apart", "eV": {"r²SCAN+rVV10": -0.7, "HSE06-D3(BJ)": -0.89, "optB88-vdW": -0.82, "rev-vdW-DF2": -0.67, "r²SCAN+rVV10 in VASP": -0.72}, "agreement": "The slab's 4 methods with dispersion agree on the sign, and span 0.22 eV, or 31% of r²SCAN+rVV10's value."}, {"quantity": "reaction energy with the by-product in the gas, from the reactants apart", "eV": {"r²SCAN+rVV10": -0.41, "HSE06-D3(BJ)": -0.5, "optB88-vdW": -0.44, "rev-vdW-DF2": -0.39, "r²SCAN+rVV10 in VASP": -0.42}, "agreement": "The slab's 4 methods with dispersion agree on the sign, and span 0.11 eV, or 27% of r²SCAN+rVV10's value."}, {"quantity": "desorption energy of the by-product, which includes the surface's relaxation afterwards, with no barrier searched for", "eV": {"r²SCAN+rVV10": 0.29, "HSE06-D3(BJ)": 0.38, "optB88-vdW": 0.37, "rev-vdW-DF2": 0.28, "r²SCAN+rVV10 in VASP": 0.3}, "agreement": "The slab's 4 methods with dispersion agree on the sign, and span 0.10 eV, or 34% of r²SCAN+rVV10's value."}], "states": [{"state": "the path's start", "is": "a minimum", "energy_eV": -0.31, "lengths_Å": {"Ge56–Cl82": 4.03, "P81–H80": 2.51, "Ge56–H80": 1.54, "P81–Cl82": 2.06}, "bonded_neighbours_Å": {"Ge56": "H80 1.54, Si48 2.40, Si51 2.44, Ge41 2.44", "H80": "Ge56 1.54", "P81": "Cl84 2.06, Cl82 2.06, Cl83 2.06", "Cl82": "P81 2.06"}, "loewdin_charges_e": {"Ge56": 0.07, "H80": -0.05, "P81": 0.75, "Cl82": -0.15, "mean of all atoms": 0.03}, "gap_eV": {"r²SCAN+rVV10": 1.67, "HSE06-D3(BJ)": 2.07}, "dipole_e_Å": 0.0}, {"state": "saddle 1", "is": "a saddle", "energy_eV": 0.87, "lengths_Å": {"Ge56–Cl82": 3.53, "P81–H80": 1.71, "Ge56–H80": 1.63, "P81–Cl82": 2.25}, "angles_deg": {"H80–Ge56–Cl82": 39, "P81–Cl82–Ge56": 66, "Ge56–H80–P81": 164, "Cl82–P81–H80": 76}, "imaginary_wavenumber_per_cm": 90, "bonded_neighbours_Å": {"Ge56": "H80 1.63, Si48 2.39, Si51 2.44, Ge41 2.44", "H80": "Ge56 1.63, P81 1.71", "P81": "H80 1.71, Cl84 2.07, Cl83 2.21, Cl82 2.25", "Cl82": "P81 2.25"}, "loewdin_charges_e": {"Ge56": 0.18, "H80": -0.06, "P81": 0.72, "Cl82": -0.32, "mean of all atoms": 0.03}, "gap_eV": {"r²SCAN+rVV10": 1.02, "HSE06-D3(BJ)": 1.45}, "dipole_e_Å": -0.34}, {"state": "intermediate 1", "is": "a minimum", "energy_eV": 0.5, "lengths_Å": {"Ge56–Cl82": 3.55, "P81–H80": 1.51, "Ge56–H80": 1.76, "P81–Cl82": 2.51}}, {"state": "saddle 2", "is": "a saddle", "energy_eV": 0.54, "lengths_Å": {"Ge56–Cl82": 3.12, "P81–H80": 1.48, "Ge56–H80": 1.9, "P81–Cl82": 2.74}, "angles_deg": {"H80–Ge56–Cl82": 60, "P81–Cl82–Ge56": 68, "Ge56–H80–P81": 155, "Cl82–P81–H80": 73}, "imaginary_wavenumber_per_cm": 60, "bonded_neighbours_Å": {"Ge56": "H80 1.90, Si48 2.36, Si51 2.46, Ge41 2.42", "H80": "P81 1.48, Ge56 1.90", "P81": "H80 1.48, Cl84 2.05, Cl83 2.12", "Cl82": "none"}, "loewdin_charges_e": {"Ge56": 0.23, "H80": -0.02, "P81": 0.69, "Cl82": -0.54, "mean of all atoms": 0.04}, "gap_eV": {"r²SCAN+rVV10": 0.97, "HSE06-D3(BJ)": 1.38}, "dipole_e_Å": -0.31}, {"state": "the path's end", "is": "a minimum", "energy_eV": -0.7, "lengths_Å": {"Ge56–Cl82": 2.2, "P81–H80": 1.43, "Ge56–H80": 3.44, "P81–Cl82": 3.29}, "bonded_neighbours_Å": {"Ge56": "Cl82 2.20, Si48 2.40, Si51 2.45, Ge41 2.45", "H80": "P81 1.43", "P81": "H80 1.43, Cl84 2.06, Cl83 2.07", "Cl82": "Ge56 2.20"}, "loewdin_charges_e": {"Ge56": 0.26, "H80": 0.01, "P81": 0.59, "Cl82": -0.27, "mean of all atoms": 0.03}, "gap_eV": {"r²SCAN+rVV10": 1.66, "HSE06-D3(BJ)": 2.06}, "dipole_e_Å": -0.35}, {"state": "the surface after the step", "is": "a minimum", "lengths_Å": {"Ge56–Cl82": 2.19}, "bonded_neighbours_Å": {"Ge56": "Cl82 2.19, Si48 2.41, Si51 2.45, Ge41 2.44", "Cl82": "Ge56 2.19"}, "loewdin_charges_e": {"Ge56": 0.28, "Cl82": -0.28, "mean of all atoms": 0.03}, "gap_eV": {"r²SCAN+rVV10": 1.67, "HSE06-D3(BJ)": 2.06}, "band_edges_from_the_vacuum_eV": {"r²SCAN+rVV10": {"highest_filled": -5.39, "lowest_empty": -3.72}, "HSE06-D3(BJ)": {"highest_filled": -5.61, "lowest_empty": -3.55}}, "dipole_e_Å": -0.22}, {"state": "the leaving gas", "is": "a molecule of PHCl₂", "lengths_Å": {"P81–H80": 1.42}, "bonded_neighbours_Å": {"H80": "P81 1.42", "P81": "H80 1.42, Cl84 2.06, Cl83 2.06"}, "loewdin_charges_e": {"H80": 0.05, "P81": 0.58, "mean of all atoms": 0.07}, "homo_lumo_gap_eV": {"r²SCAN+rVV10": 4.78, "HSE06-D3(BJ)": 5.66}}], "vibrations_at_its_top": {"method": "r²SCAN+rVV10, harmonic, with imaginary wavenumbers written as negative", "moving_atoms": "HCl3P", "zero_point_energy_less_the_reactants_eV": -0.02, "wavenumbers_per_cm": [1539, 899, 539, 452, 329, 308, 231, 224, 167, 91, 75, 53, 31, 20, -84]}, "positions_Å": {"saddle 1": "Ge41 4.23 4.12 13.98; Si48 1.42 1.26 13.80; Si51 5.05 0.40 15.09; Ge56 3.31 2.10 14.99; H80 2.82 2.27 16.53; P81 2.39 2.91 18.07; Cl82 0.48 3.02 16.88; Cl83 4.56 3.30 17.98; Cl84 2.06 4.84 18.75", "the surface after the step": "Ge41 4.24 4.10 13.94; Si48 1.43 1.28 13.81; Si51 5.01 0.44 15.11; Ge56 3.27 2.17 15.08; Cl82 2.64 2.65 17.12"}, "notes_on_the_results": {"doubts": ["Another proposed path, which might be lower, came to nothing in DFT. It reacted in another way first."]}}, {"sort": "a swap of its Cl for the hydrogen of the face's Si–H", "equation": "Si–H* + PCl₃ → Si–Cl* + PHCl₂", "reacting_bonds": {"where_the_path's_search_began": "at a SiH bonded to two Ge and one Si", "bonds_to_form": ["Si49–Cl82", "P81–H73"], "bonds_to_break": ["Si49–H73"], "bonds_free_to_break_or_stay": ["P81–Cl82"]}, "outcome": "One saddle was found on the path.", "doubts": ["Some of these results are doubtful; see the notes after them."], "values": [{"quantity": "barrier, from the bound molecule to the highest saddle", "eV": {"r²SCAN+rVV10": 1.28, "HSE06-D3(BJ)": 1.38, "optB88-vdW": 1.18, "rev-vdW-DF2": 1.17, "r²SCAN+rVV10 in VASP": 1.3}, "agreement": "The slab's 4 methods with dispersion span 0.21 eV, or 16% of r²SCAN+rVV10's value."}, {"quantity": "energy of the highest saddle, from the reactants apart", "eV": {"r²SCAN+rVV10": 0.95, "HSE06-D3(BJ)": 0.89, "optB88-vdW": 0.74, "rev-vdW-DF2": 0.84, "r²SCAN+rVV10 in VASP": 0.95}, "agreement": "The slab's 4 methods with dispersion agree on the sign, and span 0.21 eV, or 22% of r²SCAN+rVV10's value."}, {"quantity": "reaction energy with all the products on the surface, from the reactants apart", "eV": {"r²SCAN+rVV10": -0.9, "HSE06-D3(BJ)": -1.07, "optB88-vdW": -0.94, "rev-vdW-DF2": -0.82, "r²SCAN+rVV10 in VASP": -0.91}, "agreement": "The slab's 4 methods with dispersion agree on the sign, and span 0.25 eV, or 28% of r²SCAN+rVV10's value."}, {"quantity": "reaction energy with the by-product in the gas, from the reactants apart", "eV": {"r²SCAN+rVV10": -0.59, "HSE06-D3(BJ)": -0.68, "optB88-vdW": -0.57, "rev-vdW-DF2": -0.54, "r²SCAN+rVV10 in VASP": -0.6}, "agreement": "The slab's 4 methods with dispersion agree on the sign, and span 0.14 eV, or 24% of r²SCAN+rVV10's value."}, {"quantity": "desorption energy of the by-product, which includes the surface's relaxation afterwards, with no barrier searched for", "eV": {"r²SCAN+rVV10": 0.3, "HSE06-D3(BJ)": 0.39, "optB88-vdW": 0.37, "rev-vdW-DF2": 0.28, "r²SCAN+rVV10 in VASP": 0.31}, "agreement": "The slab's 4 methods with dispersion agree on the sign, and span 0.11 eV, or 37% of r²SCAN+rVV10's value."}], "notes": ["Where two minima follow each other on the path, the saddle between them wasn't located. They can differ in conformation or in bonding."], "states": [{"state": "the saddle", "is": "a saddle", "energy_eV": 0.95, "lengths_Å": {"Si49–Cl82": 3.51, "P81–H73": 1.72, "Si49–H73": 1.58, "P81–Cl82": 2.29}, "angles_deg": {"H73–Si49–Cl82": 39, "P81–Cl82–Si49": 61, "Si49–H73–P81": 141, "Cl82–P81–H73": 75}, "imaginary_wavenumber_per_cm": 69, "bonded_neighbours_Å": {"Si49": "H73 1.58, Si42 2.34, Ge41 2.38, Ge52 2.44", "H73": "Si49 1.58, P81 1.72", "P81": "H73 1.72, Cl84 2.05, Cl83 2.22, Cl82 2.29", "Cl82": "P81 2.29"}, "loewdin_charges_e": {"Si49": 0.29, "H73": -0.05, "P81": 0.7, "Cl82": -0.35, "mean of all atoms": 0.03}, "gap_eV": {"r²SCAN+rVV10": 0.96, "HSE06-D3(BJ)": 1.39}, "dipole_e_Å": -0.37}, {"state": "the path's end", "is": "a minimum", "energy_eV": -0.9, "lengths_Å": {"Si49–Cl82": 2.09, "P81–H73": 1.43, "Si49–H73": 3.48, "P81–Cl82": 3.36}, "bonded_neighbours_Å": {"Si49": "Cl82 2.09, Si42 2.36, Ge41 2.39, Ge52 2.45", "H73": "P81 1.43", "P81": "H73 1.43, Cl84 2.06, Cl83 2.07", "Cl82": "Si49 2.09"}, "loewdin_charges_e": {"Si49": 0.4, "H73": 0.01, "P81": 0.58, "Cl82": -0.23, "mean of all atoms": 0.03}, "gap_eV": {"r²SCAN+rVV10": 1.64, "HSE06-D3(BJ)": 2.03}, "dipole_e_Å": -0.32}, {"state": "the surface after the step", "is": "a minimum", "lengths_Å": {"Si49–Cl82": 2.08}, "bonded_neighbours_Å": {"Si49": "Cl82 2.08, Si42 2.36, Ge41 2.39, Ge52 2.45", "Cl82": "Si49 2.08"}, "loewdin_charges_e": {"Si49": 0.41, "Cl82": -0.24, "mean of all atoms": 0.03}, "gap_eV": {"r²SCAN+rVV10": 1.64, "HSE06-D3(BJ)": 2.04}, "band_edges_from_the_vacuum_eV": {"r²SCAN+rVV10": {"highest_filled": -5.25, "lowest_empty": -3.61}, "HSE06-D3(BJ)": {"highest_filled": -5.47, "lowest_empty": -3.43}}, "dipole_e_Å": -0.11}], "notes_on_the_results": {"doubts": ["Si49–H73 parted between intermediate 1 and the path's end, where no saddle was located, so the saddles given are those of other parts of the step."]}}, {"sort": "scission of its P–Cl bond", "equation": "PCl₃ → PCl₂* + Cl*, opening one of the face's Si–Ge bonds", "reacting_bonds": {"where_the_path's_search_began": "with the molecule's P brought to a GeH bonded to three Si, and its Cl to a SiH bonded to three Ge, across the bond between those", "bonds_to_form": ["P81–Ge50", "Cl82–Si53"], "bonds_to_break": ["P81–Cl82", "Ge50–Si53"]}, "outcome": "Two saddles were found on the path. The product has a lower form, which a learned potential found and DFT relaxed, and the way to it wasn't calculated. The reaction energy is that form's.", "doubts": ["Some of these results are doubtful; see the notes after them."], "values": [{"quantity": "barrier, from the bound molecule to the highest saddle", "eV": {"r²SCAN+rVV10": 1.31, "HSE06-D3(BJ)": 1.36, "optB88-vdW": 1.33, "rev-vdW-DF2": 1.3, "ωB97M-V": 1.63, "r²SCAN+rVV10 in VASP": 1.32}, "agreement": "The slab's 5 methods with dispersion span 0.33 eV, or 25% of r²SCAN+rVV10's value."}, {"quantity": "energy of the highest saddle, from the reactants apart", "eV": {"r²SCAN+rVV10": 0.98, "HSE06-D3(BJ)": 0.87, "optB88-vdW": 0.89, "rev-vdW-DF2": 0.97, "ωB97M-V": 1.23, "r²SCAN+rVV10 in VASP": 0.97}, "agreement": "The slab's 5 methods with dispersion agree on the sign, and span 0.36 eV, or 37% of r²SCAN+rVV10's value."}, {"quantity": "reaction energy with all the products on the surface, from the reactants apart", "eV": {"r²SCAN+rVV10": -0.93, "HSE06-D3(BJ)": -1.14, "optB88-vdW": -1.05, "rev-vdW-DF2": -0.87, "ωB97M-V": -1.08, "r²SCAN+rVV10 in VASP": -0.95}, "agreement": "The slab's 5 methods with dispersion agree on the sign, and span 0.27 eV, or 29% of r²SCAN+rVV10's value."}], "notes": ["Where two minima follow each other on the path, the saddle between them wasn't located. They can differ in conformation or in bonding.", "In the potential, 2 of the 8 paths that were found reached the product with no saddle."], "states": [{"state": "saddle 1", "is": "a saddle", "energy_eV": 0.98, "lengths_Å": {"P81–Ge50": 3.17, "Cl82–Si53": 3.71, "P81–Cl82": 2.01, "Ge50–Si53": 3.11}, "angles_deg": {"Cl82–P81–Ge50": 77, "Si53–Ge50–P81": 44, "P81–Cl82–Si53": 34, "Ge50–Si53–Cl82": 58}, "imaginary_wavenumber_per_cm": 112, "bonded_neighbours_Å": {"Ge50": "H74 1.55, Si47 2.40, Si42 2.41", "Si53": "H77 1.52, P81 2.33, Ge46 2.37, Ge45 2.39", "P81": "Cl82 2.01, Cl84 2.01, Cl83 2.08, Si53 2.33", "Cl82": "P81 2.01"}, "loewdin_charges_e": {"Ge50": -0.19, "Si53": 0.25, "P81": 0.92, "Cl82": -0.07, "mean of all atoms": 0.04}, "gap_eV": {"r²SCAN+rVV10": 1.51, "HSE06-D3(BJ)": 1.96}, "dipole_e_Å": 0.17}, {"state": "the settled product", "bonded_neighbours_Å": {"Ge50": "H74 1.55, P81 2.38, Si47 2.39, Si42 2.40", "Si53": "H77 1.49, Cl82 2.08, Ge46 2.37, Ge45 2.38", "P81": "Cl84 2.08, Cl83 2.08, Ge50 2.38", "Cl82": "Si53 2.08"}, "loewdin_charges_e": {"Ge50": 0.09, "Si53": 0.52, "P81": 0.49, "Cl82": -0.24, "mean of all atoms": 0.03}, "gap_eV": {"r²SCAN+rVV10": 1.71, "HSE06-D3(BJ)": 2.11}, "dipole_e_Å": -0.22}], "notes_on_the_results": {"doubts": ["Another proposed path, which might be lower, came to nothing in DFT. A fragment took another site first."]}}], "other_sorts_that_were_searched": [{"sort": "exchange of its Cl with the face's Ge–H", "equation": "Ge–H* + PCl₃ → Ge–PCl₂* + HCl", "outcome": "The potential ranked it behind those above, so DFT didn't follow it."}, {"sort": "exchange of its Cl with the face's Si–H", "equation": "Si–H* + PCl₃ → Si–PCl₂* + HCl", "outcome": "The potential ranked it behind those above, so DFT didn't follow it."}, {"sort": "a reaction in which the face's Ge–Si bond parts", "equation": "PCl₃ → PCl₂* + Cl*", "outcome": "A proposed pose had this reaction, but DFT found no way to it from the gas."}], "rates": {"about": "Rates are by transition-state theory, from each named method's energies on r²SCAN+rVV10's structures, with a value for each temperature. The spread is the range of the methods' logarithms. rev-vdW-DF2 and optB88-vdW are close kin, so their agreement shows little. Gases are ideal, with their translation, rigid rotation, symmetry number and spin. Calculated vibrations are r²SCAN+rVV10's harmonic ones, of the whole molecule and of the surface's light atoms that it engages. A small imaginary one counts as real, and any under 50 cm⁻¹ is raised to that. Estimated vibrations come from a rule of ours, which turns a gas's rigid motions into soft vibrations and is fitted to calculated ones, so their prefactors are only typical ones. On 919 calculated states, most of them outside that fit, it misses the free energy's thermal part by 12% on average (about 13-fold in a rate at 280 °C), and by far more with bulky ligands, so it's shifted to match a like calculated state where there is one. Every site is taken to cover 0.2 nm², to match the calculated one, to ignore its neighbours and to trap each molecule that strikes it while it's empty. Desorption follows from that by detailed balance. “At once” marks a constant over kT/h, about 10¹³ s⁻¹, where this theory fails and no spread is given. A reaction's rate is how fast an unreacted site is converted for good, if that were its only reaction. A product can fall back until its by-product leaves, or until a further step uses it up, which is assumed to take a second. Only the time that a site spends unreacted is counted, so a rate can exceed that step's. The rate includes the wait for a molecule, so it can't exceed the collisions, and methods that all reach that limit may still differ on the barrier. Tunnelling, other conformers and a weakly bound molecule's free gliding are left out, so the spread isn't the whole error. These are single steps on an ideal face, and not rates of growth.", "celsius": [150, 250, 350, 450], "gas_pressure_Pa": 10, "log10_collisions_with_a_site_per_second": [4.3, 4.3, 4.3, 4.2], "the_whole_molecule": {"vibrations": "calculated", "entropy_of_adsorption_J_per_mol_K_at_250_C_and_1_bar": -148, "desorption": {"log10_rate_constant_per_second": {"r²SCAN+rVV10": ["at once", "at once", "at once", "at once"], "rev-vdW-DF2": ["at once", "at once", "at once", "at once"], "optB88-vdW": [11.9, 12.7, "at once", "at once"], "HSE06-D3(BJ)": [11.3, 12.2, 12.7, 13.1], "ωB97M-V": [12.3, 13.0, "at once", "at once"]}}, "log10_share_of_sites_taken_if_it_did_not_react": {"r²SCAN+rVV10": [-8.8, -9.4, -9.8, -10.0], "rev-vdW-DF2": [-8.9, -9.5, -9.8, -10.1], "optB88-vdW": [-7.6, -8.4, -8.9, -9.3], "HSE06-D3(BJ)": [-6.9, -7.9, -8.5, -8.9], "ωB97M-V": [-8.0, -8.7, -9.2, -9.5], "spread": [2.0, 1.6, 1.3, 1.2]}}, "reactions": [{"equation": "Ge–H* + PCl₃ → Ge–Cl* + PHCl₂", "vibrations": "calculated", "over_its_transition_state_from_the_bound_molecule": {"log10_prefactor_per_second_at_250_C": 12.0, "arrhenius_activation_energy_eV_at_250_C": {"r²SCAN+rVV10": 1.17, "rev-vdW-DF2": 1.06, "optB88-vdW": 1.05, "HSE06-D3(BJ)": 1.28}, "log10_rate_constant_per_second": {"r²SCAN+rVV10": [-2.0, 0.7, 2.5, 3.8], "rev-vdW-DF2": [-0.6, 1.8, 3.5, 4.6], "optB88-vdW": [-0.5, 1.9, 3.5, 4.7], "HSE06-D3(BJ)": [-3.2, -0.3, 1.7, 3.1], "spread": [2.7, 2.2, 1.8, 1.6]}}, "log10_reverse_rate_constant_per_second": {"r²SCAN+rVV10": [-6.2, -2.7, -0.4, 1.3], "rev-vdW-DF2": [-4.5, -1.4, 0.7, 2.3], "optB88-vdW": [-4.8, -1.6, 0.5, 2.1], "HSE06-D3(BJ)": [-7.7, -4.0, -1.4, 0.4], "spread": [3.2, 2.6, 2.1, 1.9]}, "desorption_of_its_by_product": "at once", "log10_chance_that_a_colliding_molecule_reacts_before_it_leaves": {"r²SCAN+rVV10": [-15.1, -13.0, -11.5, -10.4], "rev-vdW-DF2": [-13.9, -12.0, -10.6, -9.7], "optB88-vdW": [-12.4, -10.8, -9.7, -8.8], "HSE06-D3(BJ)": [-14.5, -12.5, -11.1, -10.0], "spread": [2.7, 2.2, 1.8, 1.6]}, "log10_rate_per_site_per_second_if_it_were_the_only_reaction": {"r²SCAN+rVV10": [-10.8, -8.7, -7.3, -6.2], "rev-vdW-DF2": [-9.5, -7.7, -6.4, -5.4], "optB88-vdW": [-8.1, -6.5, -5.4, -4.6], "HSE06-D3(BJ)": [-10.2, -8.2, -6.8, -5.8], "spread": [2.7, 2.2, 1.9, 1.6]}}, {"equation": "Si–H* + PCl₃ → Si–Cl* + PHCl₂", "vibrations": "calculated and estimated", "over_its_transition_state_from_the_bound_molecule": {"log10_prefactor_per_second_at_250_C": 11.9, "log10_rate_constant_per_second": {"r²SCAN+rVV10": [-3.0, -0.2, 1.8, 3.2], "rev-vdW-DF2": [-1.7, 0.9, 2.7, 4.0], "optB88-vdW": [-1.8, 0.8, 2.6, 3.9], "HSE06-D3(BJ)": [-4.2, -1.1, 1.0, 2.5], "spread": [2.5, 2.0, 1.7, 1.5]}}, "log10_rate_per_site_per_second_if_it_were_the_only_reaction": {"r²SCAN+rVV10": [-11.8, -9.6, -8.0, -6.8], "rev-vdW-DF2": [-10.6, -8.6, -7.1, -6.1], "optB88-vdW": [-9.4, -7.6, -6.3, -5.4], "HSE06-D3(BJ)": [-11.1, -9.0, -7.5, -6.4], "spread": [2.4, 2.0, 1.7, 1.4]}}, {"equation": "PCl₃ → PCl₂* + Cl*, opening one of the face's Si–Ge bonds", "vibrations": "calculated and estimated", "over_its_transition_state_from_the_bound_molecule": {"log10_prefactor_per_second_at_250_C": 11.7, "log10_rate_constant_per_second": {"r²SCAN+rVV10": [-3.8, -0.9, 1.1, 2.6], "rev-vdW-DF2": [-3.6, -0.7, 1.3, 2.7], "optB88-vdW": [-4.1, -1.0, 1.0, 2.5], "HSE06-D3(BJ)": [-4.5, -1.4, 0.7, 2.2], "ωB97M-V": [-7.6, -4.0, -1.4, 0.4], "spread": [4.0, 3.3, 2.7, 2.3]}}, "log10_rate_per_site_per_second_if_it_were_the_only_reaction": {"r²SCAN+rVV10": [-12.6, -10.3, -8.6, -7.5], "rev-vdW-DF2": [-12.6, -10.2, -8.6, -7.6], "optB88-vdW": [-11.6, -9.4, -7.9, -6.9], "HSE06-D3(BJ)": [-11.4, -9.2, -7.8, -6.7], "ωB97M-V": [-15.6, -12.6, -10.6, -9.1], "spread": [4.2, 3.4, 2.8, 2.4]}}]}, "run_times": ["relaxations with a learned potential, and not DFT, 2 runs (84 atoms): 1 to 18 s each on one shared H100.", "anneals by molecular dynamics, and relaxations with a learned potential, and not DFT, 5 runs (80 to 84 atoms): 29 to 53 s each on one shared H100.", "search for poses with the learned potential PET-MAD-S 1.6.0 and D3 (84 atoms): 892 s on 16 vCPUs (AMD EPYC).", "r²SCAN+rVV10 relaxation in our DFT code, with the learned potential PET-MAD choosing the steps, 16 runs (80 to 84 atoms): 45 to 182 s each on 16 vCPUs (AMD EPYC, Intel Xeon).", "r²SCAN+rVV10 single point in our DFT code, with a search for lower electronic states, 26 runs (80 to 84 atoms): 71 to 348 s each on 16 vCPUs (AMD EPYC, Intel Xeon).", "r²SCAN+rVV10 relaxation of a molecule in our DFT code, with the learned potential PET-MAD choosing the steps, 3 runs (4 atoms): 43 to 58 s each on 8 vCPUs (Intel Xeon).", "r²SCAN+rVV10 single point of a molecule in our DFT code, with a search for lower electronic states, 3 runs (4 atoms): 17 to 59 s each on 8 vCPUs (AMD EPYC, Intel Xeon).", "search for the step's paths with the learned potential PET-MAD and D3(BJ), 5 runs (84 atoms): 1,575 to 3,041 s each on 16 vCPUs (AMD EPYC, Intel Xeon).", "first guesses at the step's saddles with the learned potential PET-MAD and D3(BJ), 5 runs (84 atoms): 199 to 367 s each on 16 vCPUs (AMD EPYC, Intel Xeon).", "searches for saddles and their ends with a learned potential, and not DFT, 14 runs (84 atoms): 17 to 948 s each on one shared H100.", "checks of the proposed structures with the learned potential PET-MAD and D3(BJ), 4 runs (84 atoms): 83 to 254 s each on 8 vCPUs (AMD EPYC).", "r²SCAN+rVV10 search for saddles and their ends in our DFT code, with the learned potential PET-MAD choosing the steps, 4 runs (84 atoms): 725 to 1,845 s each on 32 vCPUs (AMD EPYC, Intel Xeon).", "rev-vdW-DF2 single point in our DFT code, with a search for lower electronic states, 4 runs (80 to 84 atoms): 60 to 352 s each on 16 vCPUs (AMD EPYC, Intel Xeon).", "optB88-vdW single point in our DFT code, with a search for lower electronic states, 4 runs (80 to 84 atoms): 61 to 164 s each on 16 vCPUs (AMD EPYC, Intel Xeon).", "HSE06-D3(BJ) single point in our DFT code, with a search for lower electronic states, 4 runs (80 to 84 atoms): 324 to 1,711 s each on 16 vCPUs (AMD EPYC, Intel Xeon).", "ωB97M-V single point in our DFT code, with a search for lower electronic states, 4 runs (80 to 84 atoms): 1,348 to 1,961 s each on 16 vCPUs (AMD EPYC, Intel Xeon).", "rev-vdW-DF2 single point of a molecule in our DFT code, with a search for lower electronic states, 3 runs (4 atoms): 14 to 45 s each on 8 vCPUs (AMD EPYC, Intel Xeon).", "optB88-vdW single point of a molecule in our DFT code, with a search for lower electronic states, 3 runs (4 atoms): 14 to 43 s each on 8 vCPUs (AMD EPYC, Intel Xeon).", "HSE06-D3(BJ) single point of a molecule in our DFT code, with a search for lower electronic states, 3 runs (4 atoms): 15 to 50 s each on 8 vCPUs (AMD EPYC, Intel Xeon).", "ωB97M-V single point of a molecule in our DFT code, with a search for lower electronic states (4 atoms): 38 s on 8 vCPUs (AMD EPYC).", "rev-vdW-DF2 single points on 4 structures in our DFT code, with a search for lower electronic states, 2 runs (84 atoms): 345 to 390 s each on 16 vCPUs (AMD EPYC).", "optB88-vdW single points on 4 structures in our DFT code, with a search for lower electronic states, 2 runs (84 atoms): 645 to 804 s each on 16 vCPUs (Intel Xeon).", "HSE06-D3(BJ) single points on 4 structures in our DFT code, with a search for lower electronic states, 2 runs (84 atoms): 2,007 to 2,082 s each on 16 vCPUs (AMD EPYC).", "ωB97M-V single points on 4 structures in our DFT code, with a search for lower electronic states (84 atoms): 6,256 s on 16 vCPUs (AMD EPYC).", "rev-vdW-DF2 single points on 5 structures in our DFT code, with a search for lower electronic states (84 atoms): 831 s on 16 vCPUs (Intel Xeon).", "optB88-vdW single points on 5 structures in our DFT code, with a search for lower electronic states (84 atoms): 375 s on 16 vCPUs (AMD EPYC).", "HSE06-D3(BJ) single points on 5 structures in our DFT code, with a search for lower electronic states (84 atoms): 2,805 s on 16 vCPUs (Intel Xeon).", "r²SCAN+rVV10 force constants by finite differences in our DFT code, 9 runs (80 to 84 atoms): 136 to 706 s each on 16 vCPUs (AMD EPYC, Intel Xeon).", "r²SCAN+rVV10 force constants by finite differences in our DFT code, 2 runs (4 atoms): 127 to 160 s each on 8 vCPUs (Intel Xeon)."]}